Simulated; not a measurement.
{"formula": "Mg3ZnO4", "space_group": "R-3m", "property": "Seebeck coefficient against doping and temperature", "of": {"carriers": "holes"}, "method": {"name": "Boltzmann equation at a constant relaxation time, on HSE06's bands with spin–orbit coupling, as our own script fitted them to its levels and r²SCAN's", "program": "The DFT code and BoltzTraP2 26.3.1", "known_error": "In our only tests with gaps over 1 eV in r²SCAN, on three oxides and TiCoSb, whose gaps reach 2.2 eV, it fell short of all 14 measured coefficients, typically by a third. Our checks add no k-points between the lines that a note describes, so a value can occasionally be off by several times what they show, above all where many bands cross near an edge, as in a supercell."}, "notes": ["Each mass is that of one parabolic band with as many holes and the same conductivity or Seebeck coefficient.", "The values without an axis are for grains of all orientations side by side.", "While one sign of carrier conducts, the coefficient depends on how the relaxation time changes with energy, and not on its length. The second set of values has scattering in proportion to the density of states, which in doped crystals missed measurements by more, nearly always falling short, and sometimes had the wrong sign.", "Doping only moves the Fermi level in the static crystal's bands, which is crude at 10²¹ per cm³. Phonon drag and polarons are left out, and whether the crystal can be so doped or so heated isn't calculated.", "The remaining notes are on the crystal's structure and ground state.", "The gap in r²SCAN is typically 20 to 30% too narrow, by our tests."], "caution": "Some of these results are doubtful; see the notes after them.", "structure": {"cell": {"a": 2.987, "c": 29.208}, "sites": [["Mg", "3a", 0, 0, 0], ["Mg", "6c", 0, 0, 0.2503], ["Zn", "3b", 0, 0, 0.5], ["O", "6c", 0, 0, 0.1237], ["O", "6c", 0, 0, 0.3748]], "relaxed_in": "r²SCAN", "starting_structure": "a calculated one from the Materials Project"}, "values": {"net_doping_per_cm3": [1e+18, 1e+19, 1e+20, 1e+21], "seebeck_coefficient_microvolt_per_K": {"300 K": [689, 491, 294, 114], "600 K": [778, 580, 382, 195], "900 K": [842, 644, 446, 256]}, "seebeck_coefficient_with_scattering_by_density_of_states_microvolt_per_K": {"300 K": [647, 449, 258, 92], "600 K": [728, 529, 332, 140], "900 K": [774, 575, 377, 183]}, "seebeck_coefficient_by_axis_microvolt_per_K": {"a": {"300 K": [692, 494, 297, 111], "600 K": [766, 568, 370, 178], "900 K": [822, 624, 426, 234]}, "c": {"300 K": [652, 454, 263, 172], "600 K": [888, 690, 495, 321], "900 K": [945, 747, 549, 349]}}, "conductivity_over_relaxation_time_1e18_per_ohm_m_s": {"300 K": [0.0098, 0.097, 0.97, 9.3], "600 K": [0.0091, 0.091, 0.91, 8.8], "900 K": [0.0084, 0.084, 0.84, 8.2]}, "conductivity_over_relaxation_time_by_axis_1e18_per_ohm_m_s": {"a": {"300 K": [0.014, 0.14, 1.4, 13], "600 K": [0.012, 0.12, 1.2, 12], "900 K": [0.011, 0.11, 1.0, 9.9]}, "c": {"300 K": [0.0021, 0.021, 0.2, 1.4], "600 K": [0.0026, 0.026, 0.27, 3.1], "900 K": [0.0041, 0.041, 0.42, 4.6]}}, "fermi_level_below_the_valence_band_top_eV": {"300 K": [-0.14, -0.08, -0.02, 0.07], "600 K": [-0.34, -0.22, -0.1, 0.04], "900 K": [-0.56, -0.38, -0.2, -0.01]}, "conductivity_mass_in_electron_masses": {"300 K": [2.9, 2.9, 2.9, 3.0], "600 K": [3.1, 3.1, 3.1, 3.2], "900 K": [3.4, 3.4, 3.4, 3.5]}, "seebeck_mass_in_electron_masses": {"300 K": [4.5, 4.5, 4.5, 4.2], "600 K": [4.5, 4.5, 4.5, 4.6], "900 K": [5.0, 5.0, 5.0, 5.1]}, "highest_power_factor_over_relaxation_time_1e10_W_per_m_K2_s": {"300 K": 13, "600 K": 34, "900 K": 53}, "doping_at_that_power_factor_per_cm3": {"300 K": 6e+20, "600 K": 1e+21, "900 K": 1e+21}, "seebeck_coefficient_at_that_power_factor_microvolt_per_K": {"300 K": 153, "600 K": 195, "900 K": 256}, "gap_of_these_bands_eV": 5.19}, "ground_state": {"method": "r²SCAN", "program": "dft", "energy_above_hull_meV_per_atom": 26, "magnetic_order": "none"}, "notes_on_the_results": {"notes": ["The bands are r²SCAN's, corrected by a fit to HSE06's own levels at 50 k-points. Near the edges the fit misses a point that is left out of it by about 2 meV, on average.", "The bands have a gap of 5.19 eV, against a gap of 4.12 eV in r²SCAN with spin–orbit coupling.", "Within 0.3 eV of their top, the valence bands have maxima at the zone-boundary point k = (0, 0, 1.5) (one valley, shared by 2 bands). Here k is in the reciprocal axes of the conventional cell. Valleys with a barrier of under 15 meV between them count as one. Where two bands cross, the interpolation can make the crossing look like a valley.", "The sums count the calculated bands' states within 1.2 eV of the band edges, with BoltzTraP2's limit on the Fermi function's argument (fd._FD_XMAX) set to 60. For the second set, our script finds the mean squared velocity at each energy in bins of 0.005 meV, on up to eight randomly shifted k-meshes.", "BoltzTraP2 interpolated the bands from 448 k-points that symmetry leaves distinct, and misses further points near the edges by about 1 meV. The crystal's lattice planes lie up to 9.7 Å apart, so each k-point near a band edge was put on a line of 12 across the zone, at right angles to those planes. As a check, the sums were repeated with lines of half as many, and with a Fourier series that is smoother from one line to the next, each time with other random shifts. That changes the given tables of Seebeck coefficients and conductivities by 1% or less, with a coefficient's size taken as at least 86 μV/K and at most 500.", "The highest power factor is sought among the dopings of 10¹⁷ to 10²¹ per cm³ that give the coefficient the carriers' own sign, and leave the Fermi level within 0.5 eV of the gap. At 600 and 900 K it is still rising at one of those limits."]}, "run_times": {"this_property": ["r²SCAN+SOC single point with band energies, 2 runs (8 atoms, 128 k-points): 6 s (bands at 54 k-points) and 8 s (bands at 72 k-points) on 16 vCPUs (AMD EPYC).", "r²SCAN+SOC single point with band energies, 4 runs (8 atoms, 128 k-points): from 9 s (bands at 15 k-points) to 11 s (bands at 19 k-points) on 4 vCPUs (AMD EPYC), summing to 40 s.", "Gaussian-process model of a hybrid's correction to the bands, 3 runs: 1 to 2 s each on 4 vCPUs (Intel Xeon), summing to 5 s.", "HSE06+SOC single point with band energies, 2 runs (8 atoms, 100 k-points, light settings): 45 s (bands at 16 k-points) and 52 s (bands at 20 k-points) on 16 vCPUs (AMD EPYC).", "r²SCAN+SOC single point with band energies, 2 runs (8 atoms, 128 k-points): 11 s (bands at 151 k-points) and 12 s (bands at 150 k-points) on 16 vCPUs (Intel Xeon).", "BoltzTraP2, band interpolation and Boltzmann transport, 3 runs (8 atoms, 10 bands): from 31 s (259 irreducible k-points) to 34 s (448 irreducible k-points) on 4 vCPUs (AMD EPYC), summing to 97 s.", "BoltzTraP2, band interpolation and search for valleys (8 atoms, 10 bands, 153 irreducible k-points): 10 s on 4 vCPUs (AMD EPYC).", "Together these used 46 vCPU-minutes."]}}